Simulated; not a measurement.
{"formula": "CePdSn", "space_group": "P-62m", "property": "relaxed structure and formation energy", "method": {"name": "r²SCAN", "program": "our DFT code", "known_error": "On alloys and other crystals with few anions or none in our tests, it missed measured formation enthalpies by 0.05 eV per atom and volumes by 1.5% on average."}, "notes": ["A learned potential took the relaxation's first steps, and DFT finished it. No distortion of lower symmetry was looked for, except any that an order of spins or orbitals brings, so the crystal may be unstable against one.", "The values with spin–orbit coupling rest on a further run, with no atom moved and the spins started along c. All the others leave it out. In our tests on six compounds, our DFT code and VASP differed by 0.01 eV per atom on average in the coupling's effect on the formation energy.", "The hull is built from a list of measured and predicted phases of these elements, in the same method. Most of those were relaxed by a learned potential and then loosely by DFT, which in a few left the potential's cell as it was.", "In our tests the cohesive energies of 22 transition metals missed by 0.4 eV per atom on average, and a compound carries its elements' errors in proportion.", "The states at the Fermi level are averaged over about 0.1 eV.", "A label such as Pd1 counts that element's sites, in the structure's order.", "r²SCAN leaves the 4f electron of trivalent Ce at the Fermi level, which can make an insulator a metal. A partly filled 4f shell has several states in r²SCAN, and a calculation can end in one that is up to 0.1 eV per atom above the lowest. r²SCAN puts grey tin, the reference for Sn, about 0.1 eV per atom too far below white tin, the metal (against the real difference in Mehl et al., arXiv:2010.07168). So a metal's formation energy can be about 0.1 eV too high for each Sn atom, as our fit to measured intermetallics also finds, with a wide scatter. That changes its energy above the hull only where elemental Sn is a competing phase.", "r²SCAN can give a metal moments that are too large, or that the real one lacks, and can choose the wrong order.", "The moment on Ce is the spin alone, without the orbital moment, which opposes the spin and is usually larger."], "caution": "Some of these results are doubtful; see the notes after them.", "structure": {"cell": {"a": 7.616, "c": 4.185}, "sites": [["Ce", "3f", 0.4157, 0, 0], ["Pd", "1a", 0, 0, 0], ["Pd", "2d", "1/3", "2/3", 0.5], ["Sn", "3g", 0.7512, 0, 0.5]], "relaxed_in": "r²SCAN", "before_relaxation": {"source": "a calculated one from the Materials Project", "space_group": "P-62m", "cell": {"a": 7.564, "c": 4.153}, "sites": [["Ce", "3f", 0.4135, 0, 0], ["Pd", "1a", 0, 0, 0], ["Pd", "2d", "1/3", "2/3", 0.5], ["Sn", "3g", 0.7492, 0, 0.5]]}}, "values": {"formation_energy_eV_per_atom": -0.929, "energy_above_hull_meV_per_atom": 0, "cohesive_energy_eV_per_atom": 4.71, "band_gap_eV": 0.0, "states_at_fermi_level_per_eV_per_atom": 0.31, "unenhanced_sommerfeld_coefficient_mJ_per_K2_per_mol_of_atoms": 0.73, "density_g_per_cm3": 8.66, "volume_Å3_per_atom": 23.36, "magnetic_order": "antiferromagnetic", "kind_of_order_is_decided_in_this_method": false, "net_moment_μB_per_formula_unit": 0.0, "formation_energy_with_spin_orbit_eV_per_atom": -0.913, "band_gap_with_spin_orbit_eV": 0.0, "states_at_fermi_level_with_spin_orbit_per_eV_per_atom": 0.39, "dimensions_of_bonding": 3, "is_polar": false, "nearest_neighbours_Å": {"Pd–Sn": 2.82, "Ce–Pd": 3.1}, "neighbours": {"Ce": "5 Pd (4 at 3.10 and 1 at 3.17 Å), 6 Sn (2 at 3.30 and 4 at 3.46 Å) and 4 Ce at 3.97 Å", "Pd1": "6 Sn at 2.82 Å and 3 Ce at 3.17 Å", "Pd2": "3 Sn at 2.91 Å and 6 Ce at 3.10 Å", "Sn": "4 Pd (2 at 2.82 and 2 at 2.91 Å), 2 Sn at 3.28 Å and 6 Ce (2 at 3.30 and 4 at 3.46 Å)"}, "lowest_mixture_of_other_formulas": [{"formula": "Ce2Pd2Sn", "space_group": "P4/mbm", "share_of_atoms": 0.556, "formation_energy_eV_per_atom": -0.885, "structure_is_from": "the Materials Project"}, {"formula": "CePdSn2", "space_group": "P2_1/m", "share_of_atoms": 0.444, "formation_energy_eV_per_atom": -0.774, "structure_is_from": "OQMD"}], "energy_above_that_mixture_meV_per_atom": -94}, "measured": ["The measured magnetic order is antiferromagnetic, in a phase made at high pressure, by magnetisation and specific heat, at low temperature (Heymann et al., Zeitschrift für Anorganische und Allgemeine Chemie, 2006).", "The measured Néel temperature is 5 K, in a phase made at high pressure, by magnetisation and specific heat (Heymann et al., Zeitschrift für Anorganische und Allgemeine Chemie, 2006).", "A real order can be non-collinear, or repeat over a longer distance than any of the few arrangements that are calculated.", "Measured on CeSnPd (Pnma): volume 23.61 Å³/atom (diffraction)."], "notes_on_the_results": {"notes": ["The formation energy is relative to fcc Ce, fcc Pd (ferromagnetic in r²SCAN, unlike the real metal; the moments lower it by about 10 meV per atom) and grey Sn.", "By learned potentials' estimate, a mixture with Ce₃Pd₄Sn₆ (from the Materials Project, space group Pnma), which is not calculated here, lies about 6 meV per atom below the lowest calculated mixture of competing phases. The estimate rests on a structure that a learned potential relaxed, and DFT didn't.", "Another structure of this formula, a measured one (COD 1525180) in space group Pnma, lies 1 meV per atom below the crystal, which counts as a tie, and its volume is about 2% larger.", "The relaxed crystal is itself among the listed phases, one from the Materials Project, and the Materials Project or the COD lists a sample in its space group.", "The magnetic order is undecided, since the lowest states are too close to rank with confidence."]}, "run_times": {"relaxation_and_ground_state": ["Our DFT code, r²SCAN single point, 6 runs (9 atoms): from 58 s (250 k-points, light settings) to 4.5 min (250 k-points, spin-polarised, light settings) on 4 vCPUs, summing to 14 min.", "Our DFT code, r²SCAN single point, 7 runs (spin-polarised): from 56 s (18 atoms, 5×5×5 k-mesh, light settings) to 3.6 min (18 atoms, 180 k-points, light settings) on 16 vCPUs (AMD EPYC), summing to 17 min.", "Our DFT code, r²SCAN single point (18 atoms, 180 k-points, spin-polarised, light settings): 32 s on one H100 GPU.", "Our DFT code, r²SCAN relaxation (9 atoms, 225 k-points, spin-polarised, 7 steps): 11 min on 4 vCPUs (Intel Xeon Platinum 8175M).", "Our DFT code, r²SCAN single point with band energies (18 atoms, 294 k-points, bands at 72 k-points, spin-polarised): 4.4 min on 16 vCPUs (AMD EPYC).", "Our DFT code, r²SCAN single point with density of states (18 atoms, 4×4×4 k-mesh, 8×8×8 k-mesh for the density of states, spin-polarised): 1.8 min on 16 vCPUs (AMD EPYC).", "Our DFT code, r²SCAN+SOC single point with density of states (18 atoms, 4×4×4 k-mesh, 8×8×8 k-mesh for the density of states): 37 min on 16 vCPUs (AMD EPYC).", "Together these used 18 vCPU-hours and 32 s of an H100."]}}